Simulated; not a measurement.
{"formula": "Y3ReO8", "space_group": "P2_1/c", "property": "effective masses", "method": {"name": "r²SCAN without spin–orbit coupling or phonons, as the bare bands' conductivity masses, averaged over each edge's carriers at 300 K", "program": "The DFT code and BoltzTraP2 26.3.1", "known_error": "We have no test on bands as narrow as its holes', whose masses depend strongly on the functional, and whose real carriers often hop as small polarons, while in our tests the electrons' masses of 12 semiconductors were 8% off HSE06's."}, "notes": ["A carrier's mass is the harmonic mean over directions.", "The distance to the next band is the least at one k-point, among the states within 0.1 eV of the edge.", "Spin–orbit coupling on its heavy atoms can change the masses markedly.", "Coordinates of k are in the reciprocal axes of the conventional cell.", "The remaining notes are on the crystal's structure and ground state.", "The gap in r²SCAN is typically 20 to 30% too narrow, by our tests."], "caution": "Some of these results are doubtful; see the notes after them.", "structure": {"cell": {"a": 7.203, "b": 5.998, "c": 14.389, "beta": 111.35}, "sites": [["Y", "4e", 0.1069, 0.1893, 0.1667], ["Y", "4e", 0.3385, 0.7003, 0.0548], ["Y", "4e", 0.4054, 0.7421, 0.2981], ["Re", "4e", 0.179, 0.2452, 0.41], ["O", "4e", 0.0241, 0.1978, 0.9805], ["O", "4e", 0.0324, 0.7039, 0.7132], ["O", "4e", 0.121, 0.553, 0.9113], ["O", "4e", 0.2512, 0.5443, 0.4043], ["O", "4e", 0.312, 0.0281, 0.673], ["O", "4e", 0.3323, 0.1474, 0.33], ["O", "4e", 0.3521, 0.5282, 0.6576], ["O", "4e", 0.4147, 0.195, 0.5197]], "relaxed_in": "r²SCAN", "starting_structure": "a measured one from the Crystallography Open Database"}, "values": {"electron_mass_mₑ": 2.6, "electron_masses_by_direction_mₑ": {"at 27° from [101]": 1.4, "along b": 2.5, "at 12° from [10−1]": 18}, "electron_density_of_states_mass_mₑ": 3.1, "effective_density_of_conduction_states_at_300_K_per_cm3": 1.4e+20, "conduction_bottom_at": "zone-boundary point k = (0.5, 0, 0)", "distance_to_the_next_conduction_band_eV": 0.04, "hole_mass_mₑ": 10, "hole_masses_by_direction_mₑ": {"along b": 8.5, "at 5° from the normal to the ab plane": 10, "at 5° from a": 12}, "hole_density_of_states_mass_mₑ": 11, "effective_density_of_valence_states_at_300_K_per_cm3": 9e+20, "valence_top_at": "Γ", "distance_to_the_next_valence_band_eV": 0.0}, "ground_state": {"method": "r²SCAN", "program": "dft", "energy_above_hull_meV_per_atom": 0, "magnetic_order": "none"}, "notes_on_the_results": {"notes": ["With spin–orbit coupling the conduction bottom is at Γ, so the electrons' masses may differ from these.", "The remaining notes are on the crystal's structure and ground state.", "Learned potentials relaxed some other structures of this formula and put them higher, and DFT didn't calculate them, so one may still be lower."]}, "run_times": {"this_property": ["r²SCAN single point with band energies, 6 runs (48 atoms, 18 k-points): from 16 s (bands at 28 k-points) to 1.7 min (bands at 320 k-points) on 16 vCPUs (AMD EPYC), summing to 5.7 min.", "BoltzTraP2, band interpolation and Boltzmann transport (48 atoms, 18 bands, 530 irreducible k-points): 31 s on 4 vCPUs (AMD EPYC).", "Together these used 94 vCPU-minutes."]}}